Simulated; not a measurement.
{"film": "Mo2N", "face": "β-Mo₂N(001)", "precursor": "Mo((CH3)3CN)2(N(CH3)2)2", "co_reactants": ["NH3"], "about": "A calculated cycle of thermal atomic layer deposition (ALD), in growth on one face of the film itself, so it says nothing of nucleation on another material. Its values are calculated, and use a measurement only where they say so. The precursor and the process may never have been tried, and volatility wasn't calculated. * marks an adsorbed species, (g) a gas and (s) a solid. Formulas show which atoms are joined, and no multiple bonds.", "caveat": "In rev-vdW-DF2's tests of this slab with Cl, CO and an adatom, a finer k-mesh than the energies' moved an energy of adsorption by up to 0.03 eV (1.3%), a wider cell (where the site was the same) by 0.01 eV (0.4%), and more held layers by 0.01 eV (0.6%), where the percentages are of those energies' mean size. In rev-vdW-DF2 3.5% of the bulk crystal's phonon modes are imaginary, down to 125i cm⁻¹, so it may distort, though this slab didn't. By that functional's static energies this ending would take up more N wherever the film is stable, so a lone fragment here binds to a face that would probably be partly covered. Vibrations are taken on a rigid slab, so by the reduced mass the stretch of a bond to one of its N, other than H's, can be a quarter or more too low. The film is taken to be this form of the crystal, though it may grow in another, or be amorphous.", "series": ["Thermal ALD on β-Mo₂N(001) with NH3, in which the metal's precursor changes", "Thermal ALD on β-Mo₂N(001) from Mo((CH3)3CN)2(N(CH3)2)2, in which the co-reactant changes", "Thermal ALD from Mo((CH3)3CN)2(N(CH3)2)2 and NH3, in which the film or its face changes"], "conditions": "Mo((CH3)3CN)2(N(CH3)2)2 at 10 Pa for 2 s, then NH3 at 100 Pa for 10 s, each followed by 5 s in vacuum.", "method": {"slab": "The slab was cut from the crystal at rev-vdW-DF2's lattice (a = 4.244, c = 7.987 Å), and is 10.3 Å thick, with its lowest 67% of atoms held and Mo and N outermost. In rev-vdW-DF2 it had the lowest surface energy of 12 endings with the film's own formula, of 8 low-index faces that aren't polar, each in its smallest cell.", "dft": "Plane-wave PAW DFT in our DFT code. Each adsorbed fragment and each step was calculated alone on a slab about 11 to 14 Å wide. Learned potentials proposed poses and paths, and rev-vdW-DF2 gave the structures and the adsorbates' harmonic vibrations. r²SCAN+rVV10, optB88-vdW and RPBE are single points on those. optB88-vdW is close kin to rev-vdW-DF2, so their agreement shows little. RPBE has no dispersion, and can leave a molecule unbound on those structures, which acts as a false barrier to its landing, so its kinetics means little for bulky precursors.", "network": "The steps were listed by rule: the loss of each ligand, the scissions of small fragments, chosen transfers of H and of ligands, and the ways to volatile products. A step outside that list may be faster. A metal complex or silane that any of our cycles doses is taken only in the pose in which it lands, even where a step makes it on the face. Some have a form that is lower by 0.2 to about 2 eV, so such a step can be far too slow. A larger ligand breaks down only by the one or two routes that a rough search with the learned potential PET-MAD found easiest, and takes H in one order. That choice matters: for one Ru precursor, adding other cycles' carbon fragments cut the growth 7 to 600 times, and the precursor's own deposition thousands of times. On a nitride the metal can also take one NH3, or a fragment of it, which may have fewer H as ligands leave. It keeps that while its other ligands leave in one assumed order. The metal and its N then join a nitride as at a kink, bare or with one adsorbed O, or in the further run with one halogen, and nitrides can grow in every run. No N bridges two adsorbed metal atoms, and the slab's own N can be bonded to, but leaves only by way of the solid. An amine or a hydrazine gives the metal N only by breaking on the face. For crowding, species with only N, H and the metal count as a co-reactant's, whichever reactant brought their N.", "rates": "Harmonic transition-state theory, on the adsorbates' own modes less a saddle's lowest, with those under 50 cm⁻¹ raised to that, and ideal gases with their full entropy. There's no tunnelling, and equivalent paths count once. Diffusion and a molecule's landing in its adsorbed state are assumed to have no barrier. An atom joins or leaves a solid, with no barrier, as a bare adatom. On a flat face a lone one usually lies well above the solid, so the last ligand may leave more easily at a real step or island. A metal atom can also do so with one of the face's O, as at a kink, and in a further run with one halogen. Either can give etching, which may or may not be real. Where DFT's layers of a compound film's own elements, or of Al or Zn, gather into islands, atoms also pass straight between those and the solids, which can speed etching as well as growth, though a step's values are a lone adatom's. Other atoms first have to leave theirs.", "simulation": "Our own mean-field rate equations, with 15 sites a nm² and nothing fitted to measurements, ran from the clean face for up to 100 cycles. Residues can go on building up for thousands, so even a growth that isn't marked as still changing may later fall, or stop. By-products never return, one with a metal, Si or B but no C or H leaves no faster than its vapour pressure in that functional allows (where it isn't also a reactant, and the calculated solids and 100 Pa of O2 can make it up; RPBE's is often many powers of ten above the others', and can give false etching), and the face keeps its structure. In a cycle, residues stay on top and block the face, and a solid that their chemical potentials favour is only noted. The precursor was also run by itself, on the steps that all its cycles on this face share, and once more with its metal's carbides, nitrides, oxides and phosphides free to grow and one atomic layer of the film within reach. Any carbon of its own can also become graphite, with no barrier, in a third such run, and in no other. In those three its own O, and its N except on a nitride, are crowded as its other fragments are. No other solid has a surface of its own, so the model can miss the growth of an oxide that ends a real window. The cycles ended sooner only where they repeated exactly, or were very slow to integrate. Any others are marked as still changing if their deposit varied by over 5% plus 0.005 atoms a nm² in the last 30, unless they swing. A swing's mean can depend on the time steps. The metal and each calculated compound of the film's two elements can grow, with no barrier to nucleation or to mixing, though a bare metal atom reaches a compound only through its pure solid, and one atomic layer of the earlier film can react in each cycle, or in the whole of a reactant's run by itself. Many windows rest on that depth. Bare foreign adatoms that are under 1e-20 a site name no solid, unless the face also holds islands of them, or bare carbon chains.", "crowding": "A fragment's binding weakens as in DFT's layers of it, or of one with the same two or more atoms other than H, and steeply beyond the densest, which a small cell can make too sharp for a large ligand. Any other, and NH3, is raised by the layer's spreading pressure times its van der Waals footprint, and if it's volatile by at most its binding. Any attraction in DFT's layers is left out, unless single atoms gather into islands. A gas with a calculated vapour pressure counts as volatile above 1e-4 Pa, a sharp switch that can itself start or stop the growth. Only this cycle's own layers lend their curves, so another cycle on this face may crowd the same fragment differently. A molecule that may lie on top of the layer takes almost no room, so one that evaporates slowly can pile up past a layer. A metal complex's saddle is raised as its reactants are, and any other by the mean of its two sides. There are no hydrogen bonds between unlike species, so NH3 and H2O are hindered too much. In 5678 of our rev-vdW-DF2 calculations of a fragment or a saddle in a layer of another, made after this rule was chosen, the mean rise was 0.52 eV, and 0.80 eV by this rule, whose mean error was 0.50 eV (77% of the rises' mean size). 40% of those layers were of O, CO, Cl or F, and 75% on pure metals. A full layer can jam, since a step's products need their whole size in it, which can give a false lack of growth. Growth can be very sensitive to those sizes: making one residue 7% smaller cut one cycle's a hundredfold, and giving fragments that differ only in H their own sizes, in place of one, moved some onsets by over 200 K, in several functionals alike. The model also assumes that H crowds only H, that bare metal atoms crowd only each other, that a co-reactant's own O, N, halogen, Si, B, Al or Zn species crowd only each other (but for O beside a halide or oxide precursor), and that all the rest crowd each other. In DFT's layers those groups do crowd each other. The assumption stands in for a real layer's defects and for reactions on top of it, so the groups' amounts can add up to more than a real face holds. One further run has a single group. Where a layer was calculated in two cells, and its lone fragment binds more strongly in the wider one than in the narrower, that gain is left out, as is any smaller repulsion."}, "checks_against_measurements": ["This model missed our pass mark against published processes (70% of each outcome right, and temperatures within 50 K, better than guessing their median and 75% in order). So did an earlier version, whose cases guided its changes. It ran at its own doses, on flat faces, and is fitted to no case, but wasn't built blind to any. Growth counted, self-limited or not, at any temperature that the paper tried, unless one foreign solid stayed favoured. The figures are rev-vdW-DF2's. Its new cases are too few for a pass. Of 6 processes that grew the metal, it grew it in 3, but all of those are just old cases with one more dose. In 6 that grew an oxide or a nitride, it grew no metal, but nothing else either. For 7 precursors, its temperatures of decomposition were a mean 219 K from the published ones (42% of the absolute temperature; +162 K with its sign), or 120 K (23%; +40 K) if their carbon can become graphite, against 85 K for guessing their median. Many of the published ones are only upper bounds, and one is disputed. On the old cases, which are no test of the changes, it grew the metal in 19 of the 24 that did (RPBE in 4, and rev-vdW-DF2 in 2 if every adsorbate crowds every other), and wrongly in 3 of the 11 that didn't. It was off by 78 K (16%; +58 K) in 18 lowest reported temperatures of growth, against 47 K for guessing, and by 267 K (50%; +255 K) in 8 of decomposition, or 126 K (24%; +37 K) with graphite, against 86 K. Temperatures outside 50 to 650 °C count as those ends, and without graphite 9 of the 15 precursors didn't decompose below 650 °C. Most of the processes that grew the metal burn the ligands of Ru, Rh or Ir, and none confirms the model's growth from a chloride, or of a silicide or an aluminide.", "The model also missed our pass mark on published processes for Co, Cu, Ni, Pt, W and four nitrides, with no silicide or aluminide among them. They were listed beforehand, but the model was then changed after runs on closely related cycles, and a few weren't calculated. In rev-vdW-DF2 it grew the metal in 13 of 15 that did (7 if every adsorbate crowds every other, and 4 in RPBE), though two of those were only a Cu precursor's own decomposition. The count stayed at 13 until more of nitrogen's steps were added, which made it 14, but that came after these results had been seen, so the gain is no test. It grew the metal in just 2 of 12 more that had been set aside as poorer tests. It grew a conducting nitride in 2 of 10 that did, and only from 450 °C. Of 28 that gave an oxide, another nitride or nothing, it wrongly grew the conductor in 11 (4 with that crowding), and nothing in 14. With O₂ or O₃ as the only co-reactant, all 12 processes of Co, Cu, Ni and W really gave oxides, but it gave the metal in 7. It was off by a mean 122 K (23% of the absolute temperature; +89 K with its sign) in 11 lowest reported temperatures of growth, most of all on the nitrides, against 79 K for guessing their median. In 11 temperatures of decomposition, many only bounds and none on Cu or Ni, it was off by 264 K (51%; +264 K), or 135 K (26%; +84 K) with graphite, against 66 K. Those figures count as 650 °C the 2 that didn't grow below that, and the 7 that didn't decompose (1 with graphite).", "Against the tabulated enthalpies of 26 whole reactions of 12 precursors (halides, carbonyls and RuO₄), for each molecule of precursor, the mean absolute error was 1.57 eV (47% of the mean size) in rev-vdW-DF2, 1.59 (47%) in r²SCAN+rVV10, 1.94 (57%) in optB88-vdW and 1.76 (52%) in RPBE. Every one was too far uphill in every method, so the methods' spread doesn't show this error. VASP repeated three of them in all but RPBE, and was a further 0.05 to 0.36 eV uphill (2% to 13% of the error). In rev-vdW-DF2, 93 differences between them of over 0.3 eV (5.1 on average) were 15% off, and 95% had the right sign. So rev-vdW-DF2 missed our pass mark (0.5 eV and 15%). For 3 that burn two precursors' ligands, the mean absolute error was 5.53 eV (8.9% of the mean size) in rev-vdW-DF2, 4.46 (7.1%) in r²SCAN+rVV10, 5.67 (9.1%) in optB88-vdW and 4.88 (7.8%) in RPBE. So rev-vdW-DF2 missed our pass mark (the same).", "Against 15 barriers of small molecules on Ru, Rh, Ir and NiAl, derived from measurements (three are those of functionals that match molecular beams, one of them RPBE), the mean absolute error was 0.41 eV (46% of the mean size) in rev-vdW-DF2, 0.50 (55%) in r²SCAN+rVV10, 0.35 (39%) in optB88-vdW and 0.16 (18%) in RPBE. On average rev-vdW-DF2 put the 7 from the gas 0.56 eV (77%) too low, the 5 splittings on the surface 0.29 eV (31%) too low and the 3 recombinations 0.28 eV (22%) too high. In rev-vdW-DF2, 29 differences between them of over 0.2 eV (0.87 on average) were 58% off, and 86% had the right sign. So rev-vdW-DF2 missed our pass mark (0.2 eV and 25%, with differences under 50% off and 85% right in sign). RPBE met it. Trends between faces are barely tested. No measured case had a halogen, a precursor or a large ligand, or was on Mo or a silicide.", "Against 9 binding energies of H, O and small molecules on Ru, Rh and Ir, derived from measurements, the mean absolute error was 0.33 eV (29% of the mean size) in rev-vdW-DF2, 0.49 (43%) in r²SCAN+rVV10, 0.33 (29%) in optB88-vdW and 0.29 (25%) in RPBE. In rev-vdW-DF2, all of them were too strong. RPBE's error is mostly that of NH₃ and two alkanes, which it binds too weakly or not at all. In rev-vdW-DF2, 7 differences between them of over 0.2 eV (0.61 on average) were 25% off, and 100% had the right sign. So rev-vdW-DF2 missed our pass mark (0.2 eV and 25%, with differences under 50% off and 85% right in sign). Trends between faces are barely tested. No measured case had a halogen, a precursor or a large ligand, or was on Mo or a compound."], "this_network": {"fragments": 122, "steps": {"with a saddle": 231, "with no saddle on their lowest proposed path": 5, "with an estimated top": 9, "left out for want of a value": 1}, "layers": 14, "left_out": ["Mo((CH3)3CN)2(N(CH3)2)(NH3)* → Mo((CH3)3CN)2(HN(CH3)2)(NH2)*"]}, "how_steps_are_given": "Each functional's list is the reaction energy and the barrier (electronic, in eV), and log10 of the rate constant per second at 200, 300 and 400 °C. All are for the bare face, and count from reactants that lie apart, so crowding changes them. A rate is the constant times each reactant's coverage, and a landing's is for one site at its dose's pressure. The bonds and the prefactor are rev-vdW-DF2's, and the prefactor goes with the electronic barrier at 300 °C. The lists of fastest steps rank only scissions, chosen transfers and desorption, and not additions or most other reverse steps, which may be faster.", "cycle": {"simulation": "rev-vdW-DF2's at 400 °C", "outcome": "self-limited growth, off the film's composition, with solid C favoured", "its last cycle's balance for each Mo atom, to two figures, without traces but with side reactions, which an endless supply of gas can make huge": "Mo((CH3)3CN)2(N(CH3)2)2(g) + 2.3 NH3(g) → MoN(s) + 2 CH3C(CH2)CH3(g) + 4 HCN(g) + 8.5 H2(g) + 0.68 N2(g)", "route": "One closed route along that cycle's net flows, for one unit of MoN. Others run beside it, so its net reaction needn't be the balance.", "net": {"reaction": "Mo((CH3)3CN)2(N(CH3)2)2(g) + 2 NH3(g) → MoN(s) + 2 CH3C(CH2)CH3(g) + 4 HCN(g) + 8 H2(g) + 1/2 N2(g)", "electronic energy, and free energy at 200, 300 and 400 °C with each gas at 1 bar, in eV": {"rev-vdW-DF2": [9.45, -0.14, -1.71, -3.29], "r²SCAN+rVV10": [10.56, 0.97, -0.6, -2.19], "optB88-vdW": [9.2, -0.4, -1.96, -3.55], "RPBE": [8.34, -1.26, -2.83, -4.41]}, "agreement": "The functionals agree on the sign at 300 °C, where they differ by up to 2.23 eV, or 126% of its mean size."}, "doses": [{"dose": "Mo((CH3)3CN)2(N(CH3)2)2", "sum": "Mo((CH3)3CN)2(N(CH3)2)2(g) + 2 CN* → MoN(s) + 2 CH3C(CH2)CH3(g) + 4 HCN(g) + 5 H2(g) + 2 C* + N*", "steps": [{"step": "Mo((CH3)3CN)2(N(CH3)2)2(g) → Mo((CH3)3CN)2(N(CH3)2)2*", "rev-vdW-DF2": [-5.46, 0.0, 3.7, 3.6, 3.6], "r²SCAN+rVV10": [-6.24, 0.0, 3.7, 3.6, 3.6], "optB88-vdW": [-5.58, 0.0, 3.7, 3.6, 3.6], "RPBE": [-0.86, 0.0, 0.8, -0.7, -1.7]}, {"step": "Mo((CH3)3CN)2(N(CH3)2)2* → Mo((CH3)3CN)2(N(CH3)2)* + N(CH3)2*", "rev-vdW-DF2": [-0.13, 0.8, 5.7, 7.1, 8.1], "r²SCAN+rVV10": [-0.08, 0.83, 5.4, 6.8, 7.9], "optB88-vdW": [-0.1, 0.78, 5.9, 7.3, 8.2], "RPBE": [-0.64, 0.58, 8.0, 9.0, 9.7], "bonds_at_the_saddle": "Mo–N 3.65 Å", "log10_prefactor": 14.1}, {"step": "N(CH3)2* → CH3NCH2* + H*", "times": "2", "rev-vdW-DF2": [-0.66, 0.49, 8.9, 9.6, 10.0], "r²SCAN+rVV10": [-0.59, 0.54, 8.4, 9.1, 9.7], "optB88-vdW": [-0.51, 0.58, 8.0, 8.8, 9.3], "RPBE": [-0.36, 0.7, 6.7, 7.7, 8.4], "bonds_at_the_saddle": "C–H 1.48 Å", "log10_prefactor": 13.9}, {"step": "CH3NCH2* → CH3NCH* + H*", "times": "2", "rev-vdW-DF2": [-0.07, 0.37, 10.1, 10.6, 11.0], "r²SCAN+rVV10": [-0.01, 0.39, 9.8, 10.4, 10.8], "optB88-vdW": [-0.01, 0.38, 9.9, 10.5, 10.9], "RPBE": [0.0, 0.38, 9.9, 10.5, 10.9], "bonds_at_the_saddle": "C–H 1.74 Å", "log10_prefactor": 13.9}, {"step": "CH3NCH* → CH3NC* + H*", "times": "2", "rev-vdW-DF2": [0.0, 0.5, 9.0, 9.7, 10.3], "r²SCAN+rVV10": [0.07, 0.52, 8.8, 9.6, 10.2], "optB88-vdW": [0.11, 0.57, 8.2, 9.1, 9.8], "RPBE": [0.01, 0.49, 9.1, 9.8, 10.4], "bonds_at_the_saddle": "C–H 1.54 Å", "log10_prefactor": 14.2}, {"step": "CH3NC* → CN* + CH3*", "times": "2", "rev-vdW-DF2": [-0.23, 1.33, -0.1, 2.2, 3.9], "r²SCAN+rVV10": [-0.41, 1.33, -0.1, 2.2, 3.9], "optB88-vdW": [-0.26, 1.29, 0.3, 2.5, 4.1], "RPBE": [-0.08, 1.48, -1.6, 0.9, 2.8], "bonds_at_the_saddle": "N–C 1.95 Å", "log10_prefactor": 13.9}, {"step": "CH3* → CH2* + H*", "times": "2", "rev-vdW-DF2": [-0.22, 0.64, 7.4, 8.4, 9.1], "r²SCAN+rVV10": [-0.15, 0.72, 6.7, 7.8, 8.6], "optB88-vdW": [-0.08, 0.7, 6.9, 8.0, 8.7], "RPBE": [0.0, 0.76, 6.2, 7.4, 8.3], "bonds_at_the_saddle": "C–H 1.70 Å", "log10_prefactor": 14.1}, {"step": "CH2* → CH* + H*", "times": "2", "rev-vdW-DF2": [-0.59, 0.08, 12.5, 12.6, 12.6], "r²SCAN+rVV10": [-0.54, 0.08, 12.5, 12.6, 12.6], "optB88-vdW": [-0.54, 0.1, 12.3, 12.4, 12.5], "RPBE": [-0.53, 0.08, 12.5, 12.5, 12.6], "bonds_at_the_saddle": "C–H 1.48 Å", "log10_prefactor": 13.3}, {"step": "CH* → C* + H*", "times": "2", "rev-vdW-DF2": [-0.25, 0.51, 8.4, 9.2, 9.8], "r²SCAN+rVV10": [-0.2, 0.53, 8.3, 9.1, 9.7], "optB88-vdW": [-0.16, 0.57, 7.8, 8.7, 9.3], "RPBE": [-0.09, 0.61, 7.4, 8.4, 9.1], "bonds_at_the_saddle": "C–H 1.51 Å", "log10_prefactor": 13.8}, {"step": "CN* + H* → HCN*", "times": "4", "rev-vdW-DF2": [0.22, 0.49, 7.1, 8.1, 8.7], "r²SCAN+rVV10": [0.22, 0.46, 7.4, 8.3, 9.0], "optB88-vdW": [0.14, 0.46, 7.4, 8.3, 9.0], "RPBE": [0.16, 0.44, 7.6, 8.5, 9.1], "bonds_at_the_saddle": "C–H 1.55 Å", "log10_prefactor": 12.4}, {"step": "HCN* → HCN(g)", "times": "4", "rev-vdW-DF2": [2.39, 2.39, -8.5, -4.1, -1.0], "r²SCAN+rVV10": [2.56, 2.56, -10.2, -5.5, -2.2], "optB88-vdW": [2.3, 2.3, -7.4, -3.2, -0.3], "RPBE": [1.51, 1.51, 0.9, 3.7, 5.6], "log10_prefactor": 17.0}, {"step": "2 H* → H2*", "times": "5", "rev-vdW-DF2": [0.37, 0.56, 6.6, 7.8, 8.6], "r²SCAN+rVV10": [0.29, 0.45, 7.8, 8.8, 9.4], "optB88-vdW": [0.26, 0.44, 7.8, 8.8, 9.4], "RPBE": [0.26, 0.42, 8.0, 8.9, 9.6], "bonds_at_the_saddle": "H–H 1.35 Å", "log10_prefactor": 12.7}, {"step": "H2* → H2(g)", "times": "5", "rev-vdW-DF2": [0.58, 0.58, 9.6, 10.5, 11.2], "r²SCAN+rVV10": [0.69, 0.69, 8.4, 9.5, 10.3], "optB88-vdW": [0.55, 0.55, 9.9, 10.7, 11.3], "RPBE": [0.33, 0.33, 12.3, 12.7, 13.0], "log10_prefactor": 15.6}, {"step": "Mo((CH3)3CN)2(N(CH3)2)N* → Mo((CH3)3CN)2N* + N(CH3)2*", "rev-vdW-DF2": [0.41, 0.74, 5.9, 7.3, 8.2], "r²SCAN+rVV10": [0.44, 0.77, 5.6, 7.0, 8.0], "optB88-vdW": [0.48, 0.74, 6.0, 7.3, 8.2], "RPBE": [0.13, 0.57, 7.7, 8.7, 9.5], "bonds_at_the_saddle": "Mo–N 3.43 Å", "log10_prefactor": 13.8}, {"step": "Mo((CH3)3CN)2N* → Mo((CH3)3CN)2* + N*", "rev-vdW-DF2": [-0.68, 0.75, 5.7, 7.1, 8.1], "r²SCAN+rVV10": [-0.54, 0.81, 5.1, 6.6, 7.7], "optB88-vdW": [-0.64, 0.62, 7.2, 8.3, 9.1], "RPBE": [-0.59, 0.49, 8.5, 9.4, 10.1], "bonds_at_the_saddle": "Mo–N 3.31 Å", "log10_prefactor": 13.7}, {"step": "Mo((CH3)3CN)2* → Mo(CH3C(CH2)(CH3)N)((CH3)3CN)* + H*", "rev-vdW-DF2": [0.0, 0.84, 5.1, 6.4, 7.4], "r²SCAN+rVV10": [0.04, 0.93, 4.2, 5.6, 6.7], "optB88-vdW": [0.06, 0.9, 4.5, 5.9, 6.9], "RPBE": [0.2, 1.0, 3.5, 5.1, 6.2], "bonds_at_the_saddle": "C–H 1.61 Å", "log10_prefactor": 13.8}, {"step": "Mo(CH3C(CH2)(CH3)N)((CH3)3CN)* → Mo((CH3)3CN)* + CH3C(CH2)(CH3)N*", "rev-vdW-DF2": [1.12, 1.52, -2.9, -0.2, 1.8], "r²SCAN+rVV10": [1.35, 1.64, -4.2, -1.2, 1.0], "optB88-vdW": [1.19, 1.55, -3.2, -0.4, 1.6], "RPBE": [1.27, 1.7, -4.9, -1.7, 0.5], "bonds_at_the_saddle": "Mo–N 2.79 Å", "log10_prefactor": 13.2}, {"step": "Mo((CH3)3CN)2(N(CH3)2)* + N* → Mo((CH3)3CN)2(N(CH3)2)N*", "rev-vdW-DF2": [0.17, 1.15, 0.3, 2.4, 3.9], "r²SCAN+rVV10": [-0.02, 1.0, 1.8, 3.7, 5.0], "optB88-vdW": [0.1, 1.04, 1.4, 3.3, 4.7], "RPBE": [0.18, 1.0, 1.8, 3.7, 5.0], "bonds_at_the_saddle": "Mo–N 3.30 Å", "log10_prefactor": 12.5}, {"step": "Mo((CH3)3CN)* + N* → Mo((CH3)3CN)N*", "rev-vdW-DF2": [-0.34, 0.72, 4.8, 6.2, 7.1], "r²SCAN+rVV10": [-0.54, 0.59, 6.2, 7.3, 8.1], "optB88-vdW": [-0.38, 0.68, 5.3, 6.6, 7.4], "RPBE": [-0.5, 0.66, 5.5, 6.7, 7.6], "bonds_at_the_saddle": "Mo–N 2.78 Å", "log10_prefactor": 12.5}, {"step": "Mo((CH3)3CN)N* → MoN* + (CH3)3CN*", "rev-vdW-DF2": [0.44, 0.93, 2.7, 4.4, 5.6], "r²SCAN+rVV10": [0.65, 0.97, 2.3, 4.1, 5.3], "optB88-vdW": [0.46, 0.94, 2.6, 4.3, 5.5], "RPBE": [0.77, 1.3, -1.2, 1.1, 2.8], "bonds_at_the_saddle": "Mo–N 2.56 Å", "log10_prefactor": 12.6}, {"step": "(CH3)3CN* → CH3C(CH2)(CH3)N* + H*", "rev-vdW-DF2": [-0.08, 0.8, 5.5, 6.8, 7.7], "r²SCAN+rVV10": [-0.05, 0.85, 5.0, 6.3, 7.3], "optB88-vdW": [0.02, 0.88, 4.7, 6.1, 7.1], "RPBE": [0.13, 0.95, 3.9, 5.4, 6.5], "bonds_at_the_saddle": "C–H 1.50 Å", "log10_prefactor": 13.8}, {"step": "CH3C(CH2)(CH3)N* → CH3C(CH2)CH3* + N*", "times": "2", "rev-vdW-DF2": [-0.37, 0.82, 5.5, 7.0, 8.1], "r²SCAN+rVV10": [-0.46, 0.89, 4.8, 6.5, 7.6], "optB88-vdW": [-0.38, 0.78, 6.0, 7.4, 8.4], "RPBE": [-0.25, 0.74, 6.4, 7.7, 8.7], "bonds_at_the_saddle": "C–N 2.22 Å", "log10_prefactor": 14.3}, {"step": "CH3C(CH2)CH3* → CH3C(CH2)CH3(g)", "times": "2", "rev-vdW-DF2": [1.43, 1.43, 2.5, 5.1, 6.9], "r²SCAN+rVV10": [1.68, 1.68, -0.2, 2.9, 5.0], "optB88-vdW": [1.44, 1.44, 2.4, 5.0, 6.8], "RPBE": [0.12, 0.12, 13.0, 13.1, 13.1], "log10_prefactor": 17.7}, {"step": "MoN* → MoN(s), as at a kink, with no saddle by assumption", "reaction_energy_eV": {"rev-vdW-DF2": -1.64, "r²SCAN+rVV10": -1.71, "optB88-vdW": -1.57, "RPBE": -1.44}}]}, {"dose": "NH3", "sum": "2 NH3(g) + 2 C* + N* → 3 H2(g) + 1/2 N2(g) + 2 CN*", "steps": [{"step": "NH3(g) → NH3*", "times": "2", "rev-vdW-DF2": [-1.28, 0.0, 5.3, 5.2, 5.2], "r²SCAN+rVV10": [-1.35, 0.0, 5.3, 5.2, 5.2], "optB88-vdW": [-1.3, 0.0, 5.3, 5.2, 5.2], "RPBE": [-0.73, 0.0, 5.3, 5.2, 5.2]}, {"step": "NH3* → NH2* + H*", "times": "2", "rev-vdW-DF2": [-0.25, 1.12, 2.8, 4.5, 5.7], "r²SCAN+rVV10": [-0.26, 1.17, 2.3, 4.1, 5.3], "optB88-vdW": [-0.2, 1.15, 2.4, 4.2, 5.4], "RPBE": [-0.05, 1.24, 1.5, 3.4, 4.8], "bonds_at_the_saddle": "N–H 1.48 Å", "log10_prefactor": 14.3}, {"step": "NH2* + C* → CNH2*", "times": "2", "rev-vdW-DF2": [0.89, 1.48, -2.3, 0.5, 2.4], "r²SCAN+rVV10": [0.96, 1.55, -3.0, -0.1, 1.8], "optB88-vdW": [0.92, 1.49, -2.4, 0.3, 2.2], "RPBE": [0.81, 1.37, -1.2, 1.4, 3.1], "bonds_at_the_saddle": "C–N 2.00 Å", "log10_prefactor": 13.4}, {"step": "CNH2* → CNH* + H*", "times": "2", "rev-vdW-DF2": [0.0, 1.33, 1.0, 3.2, 4.8], "r²SCAN+rVV10": [0.02, 1.36, 0.7, 3.0, 4.5], "optB88-vdW": [0.04, 1.33, 1.0, 3.2, 4.8], "RPBE": [0.13, 1.29, 1.4, 3.6, 5.0], "bonds_at_the_saddle": "N–H 1.52 Å", "log10_prefactor": 14.9}, {"step": "CNH* → CN* + H*", "times": "2", "rev-vdW-DF2": [-0.26, 0.84, 5.7, 7.0, 8.0], "r²SCAN+rVV10": [-0.29, 0.85, 5.6, 7.0, 7.9], "optB88-vdW": [-0.24, 0.83, 5.7, 7.1, 8.0], "RPBE": [-0.19, 0.85, 5.5, 6.9, 7.9], "bonds_at_the_saddle": "N–H 1.50 Å", "log10_prefactor": 14.4}, {"step": "2 H* → H2*", "times": "3", "values": "as above"}, {"step": "H2* → H2(g)", "times": "3", "values": "as above"}, {"step": "2 N* → N2*", "times": "1/2", "rev-vdW-DF2": [1.16, 2.63, -15.4, -10.5, -7.1], "r²SCAN+rVV10": [1.11, 2.58, -14.9, -10.0, -6.7], "optB88-vdW": [1.17, 2.56, -14.7, -9.9, -6.6], "RPBE": [1.05, 2.5, -14.0, -9.3, -6.1], "bonds_at_the_saddle": "N–N 2.15 Å", "log10_prefactor": 12.6}, {"step": "N2* → N2(g)", "times": "1/2", "rev-vdW-DF2": [1.45, 1.45, 1.8, 4.4, 6.2], "r²SCAN+rVV10": [1.52, 1.52, 1.1, 3.8, 5.7], "optB88-vdW": [1.38, 1.38, 2.6, 5.0, 6.8], "RPBE": [0.55, 0.55, 11.4, 12.3, 12.9], "log10_prefactor": 17.1}]}]}, "competing_reactions": {"fastest_steps_of_each_reactant_and_ligand": {"Mo((CH3)3CN)2(N(CH3)2)2*": [{"step": "Mo((CH3)3CN)2(N(CH3)2)2* → Mo((CH3)3CN)2(N(CH3)2)* + N(CH3)2*", "values": "as above"}, {"step": "Mo((CH3)3CN)2(N(CH3)2)2* → Mo(CH3C(CH2)(CH3)N)((CH3)3CN)(N(CH3)2)2* + H*", "rev-vdW-DF2": [-0.19, 0.73, 5.7, 6.8, 7.6], "r²SCAN+rVV10": [-0.18, 0.77, 5.2, 6.4, 7.2], "optB88-vdW": [-0.13, 0.82, 4.8, 6.0, 6.9], "RPBE": [0.02, 0.96, 3.2, 4.7, 5.8], "bonds_at_the_saddle": "C–H 1.55 Å", "log10_prefactor": 13.2}, {"step": "Mo((CH3)3CN)2(N(CH3)2)2* → Mo((CH3)3CN)2(CH3NCH2)(N(CH3)2)* + H*", "rev-vdW-DF2": [-0.1, 0.81, 5.5, 6.7, 7.6], "r²SCAN+rVV10": [-0.1, 0.85, 5.0, 6.4, 7.3], "optB88-vdW": [-0.02, 0.89, 4.6, 6.0, 7.0], "RPBE": [0.1, 0.98, 3.6, 5.2, 6.3], "bonds_at_the_saddle": "C–H 1.64 Å", "log10_prefactor": 13.8}, {"step": "Mo((CH3)3CN)2(N(CH3)2)2* → Mo((CH3)3CN)2(N(CH3)2)2(g)", "rev-vdW-DF2": [5.46, 5.46, -33.1, -23.0, -15.9], "r²SCAN+rVV10": [6.24, 6.24, -41.4, -29.8, -21.8], "optB88-vdW": [5.58, 5.58, -34.4, -24.1, -16.9], "RPBE": [0.86, 0.86, 13.0, 13.1, 13.1], "log10_prefactor": 25.0}], "NH3*": [{"step": "N(CH3)2* + NH3* → HN(CH3)2* + NH2*", "rev-vdW-DF2": [-0.19, 0.15, 11.6, 11.7, 11.7], "r²SCAN+rVV10": [-0.19, 0.11, 12.0, 12.0, 12.0], "optB88-vdW": [-0.2, 0.16, 11.6, 11.6, 11.6], "RPBE": [-0.23, 0.07, 12.4, 12.3, 12.3], "bonds_at_the_saddle": "N–H 1.30 Å, N–H 1.30 Å", "log10_prefactor": 13.0}, {"step": "NH3* + NH* → 2 NH2*", "rev-vdW-DF2": [0.03, 0.74, 5.2, 6.3, 7.1], "r²SCAN+rVV10": [-0.11, 0.61, 6.5, 7.4, 8.0], "optB88-vdW": [0.01, 0.73, 5.3, 6.4, 7.2], "RPBE": [0.04, 0.69, 5.6, 6.7, 7.4], "bonds_at_the_saddle": "N–H 1.39 Å, N–H 1.22 Å", "log10_prefactor": 12.8}, {"step": "NH3* + N* → NH2* + NH*", "rev-vdW-DF2": [-0.19, 0.85, 4.3, 5.6, 6.5], "r²SCAN+rVV10": [-0.21, 0.8, 4.8, 6.0, 6.9], "optB88-vdW": [-0.2, 0.87, 4.0, 5.3, 6.3], "RPBE": [-0.06, 0.88, 3.9, 5.3, 6.2], "bonds_at_the_saddle": "N–H 1.20 Å, N–H 1.45 Å", "log10_prefactor": 13.0}, {"step": "NH3* → NH3(g)", "rev-vdW-DF2": [1.28, 1.28, 2.6, 4.8, 6.3], "r²SCAN+rVV10": [1.35, 1.35, 1.9, 4.2, 5.7], "optB88-vdW": [1.3, 1.3, 2.5, 4.7, 6.2], "RPBE": [0.73, 0.73, 8.5, 9.7, 10.4], "log10_prefactor": 16.1}, {"step": "NH3* → NH2* + H*", "values": "as above"}], "(CH3)3CN*": [{"step": "(CH3)3CN* → CH3C(CH2)(CH3)N* + H*", "values": "as above"}], "N(CH3)2*": [{"step": "N(CH3)2* + NH3* → HN(CH3)2* + NH2*", "values": "as above"}, {"step": "N(CH3)2* → CH3NCH2* + H*", "values": "as above"}]}, "the_precursor_alone": {"about": "One dose and purge of the precursor on the clean face at 400 °C, in rev-vdW-DF2's simulation.", "gases_given_off_less_taken_up_per_nm2": {"H2(g)": 16, "CH3C(CH2)CH3(g)": 5.2, "HCN(g)": 5.2, "Mo((CH3)3CN)2(N(CH3)2)2(g)": -2.6}, "left_on_each_nm2": {"N*": 5.6, "C*": 5.2, "CN*": 0.071}, "one_of_its_routes": "Mo((CH3)3CN)2(N(CH3)2)2(g) → 1/2 Mo2N(s) + 2 CH3C(CH2)CH3(g) + 2 HCN(g) + 6 H2(g) + 2 C* + 3/2 N*", "steps": [{"step": "Mo((CH3)3CN)2(N(CH3)2)2(g) → Mo((CH3)3CN)2(N(CH3)2)2*", "values": "as above"}, {"step": "Mo((CH3)3CN)2(N(CH3)2)2* → Mo((CH3)3CN)2(N(CH3)2)* + N(CH3)2*", "values": "as above"}, {"step": "Mo((CH3)3CN)2(N(CH3)2)* → Mo((CH3)3CN)2* + N(CH3)2*", "rev-vdW-DF2": [-0.1, 0.7, 6.7, 7.9, 8.8], "r²SCAN+rVV10": [-0.11, 0.75, 6.2, 7.6, 8.5], "optB88-vdW": [-0.06, 0.66, 7.1, 8.3, 9.1], "RPBE": [-0.28, 0.59, 7.9, 8.9, 9.6], "bonds_at_the_saddle": "Mo–N 3.39 Å", "log10_prefactor": 14.1}, {"step": "Mo((CH3)3CN)2* → Mo(CH3C(CH2)(CH3)N)((CH3)3CN)* + H*", "values": "as above"}, {"step": "Mo(CH3C(CH2)(CH3)N)((CH3)3CN)* → Mo((CH3)3CN)* + CH3C(CH2)(CH3)N*", "values": "as above"}, {"step": "Mo((CH3)3CN)* → Mo(CH3C(CH2)(CH3)N)* + H*", "rev-vdW-DF2": [0.04, 0.85, 4.7, 6.0, 7.0], "r²SCAN+rVV10": [0.05, 0.92, 3.9, 5.4, 6.4], "optB88-vdW": [0.1, 0.91, 4.1, 5.5, 6.5], "RPBE": [0.31, 1.07, 2.4, 4.1, 5.3], "bonds_at_the_saddle": "C–H 1.60 Å", "log10_prefactor": 13.5}, {"step": "Mo(CH3C(CH2)(CH3)N)* → Mo* + CH3C(CH2)(CH3)N*", "rev-vdW-DF2": [0.23, 1.02, 2.3, 4.2, 5.5], "r²SCAN+rVV10": [0.43, 1.08, 1.6, 3.7, 5.1], "optB88-vdW": [0.26, 0.96, 2.9, 4.7, 5.9], "RPBE": [0.43, 0.86, 3.9, 5.5, 6.7], "bonds_at_the_saddle": "Mo–N 2.79 Å", "log10_prefactor": 13.1}, {"step": "CH3C(CH2)(CH3)N* → CH3C(CH2)CH3* + N*", "times": "2", "values": "as above"}, {"step": "CH3C(CH2)CH3* → CH3C(CH2)CH3(g)", "times": "2", "values": "as above"}, {"step": "N(CH3)2* → CH3NCH2* + H*", "times": "2", "values": "as above"}, {"step": "CH3NCH2* → CH3NCH* + H*", "times": "2", "values": "as above"}, {"step": "CH3NCH* → CH3NC* + H*", "times": "2", "values": "as above"}, {"step": "CH3NC* → CN* + CH3*", "times": "2", "values": "as above"}, {"step": "CH3* → CH2* + H*", "times": "2", "values": "as above"}, {"step": "CH2* → CH* + H*", "times": "2", "values": "as above"}, {"step": "CH* → C* + H*", "times": "2", "values": "as above"}, {"step": "CN* + H* → HCN*", "times": "2", "values": "as above"}, {"step": "HCN* → HCN(g)", "times": "2", "values": "as above"}, {"step": "2 H* → H2*", "times": "6", "values": "as above"}, {"step": "H2* → H2(g)", "times": "6", "values": "as above"}, {"step": "Mo* → Mo(s)", "reaction_energy_eV": {"rev-vdW-DF2": -2.04, "r²SCAN+rVV10": -2.27, "optB88-vdW": -1.96, "RPBE": -2.14}}, {"step": "2 Mo(s) + N* → Mo2N(s)", "times": "1/2", "reaction_energy_eV": {"rev-vdW-DF2": 0.17, "r²SCAN+rVV10": 0.2, "optB88-vdW": 0.15, "RPBE": 0.36}}]}, "by_thermodynamics": {"about": "Each reactant's most favourable overall reaction by itself or with the film, whatever its rate, among the calculated solids and this network's gases, by rev-vdW-DF2's free energy at 300 °C.", "Mo((CH3)3CN)2(N(CH3)2)2": {"reaction": "27 Mo2N(s) + Mo((CH3)3CN)2(N(CH3)2)2(g) → 12 Mo2C(s) + 31 MoN(s) + 15 H2(g)", "electronic energy, and free energy at 200, 300 and 400 °C with each gas at 1 bar, in eV": {"rev-vdW-DF2": [-6.2, -15.53, -16.76, -17.99], "r²SCAN+rVV10": [-5.77, -15.1, -16.34, -17.57], "optB88-vdW": [-5.97, -15.3, -16.53, -17.77], "RPBE": [-1.0, -10.33, -11.56, -12.79]}, "agreement": "The functionals agree on the sign at 300 °C, where they differ by up to 5.20 eV, or 34% of its mean size."}, "NH3": {"reaction": "Mo2N(s) + NH3(g) → 2 MoN(s) + 3/2 H2(g)", "electronic energy, and free energy at 200, 300 and 400 °C with each gas at 1 bar, in eV": {"rev-vdW-DF2": [-0.3, -0.66, -0.67, -0.69], "r²SCAN+rVV10": [-0.24, -0.6, -0.61, -0.63], "optB88-vdW": [-0.39, -0.75, -0.76, -0.78], "RPBE": [0.36, 0.0, -0.01, -0.03]}, "agreement": "The functionals agree on the sign at 300 °C, where they differ by up to 0.75 eV, or 146% of its mean size."}}, "decomposition_in_the_gas": {"method": "Single points in Gaussian bases in our DFT code, on PBE0-D3(BJ) structures, for the single steps that a search with the learned potential OrbMol-v2 found likeliest. Saddles have transition-state theory's rates, and bonds that break without one a ceiling, from rejoining at every collision. The rates are for 10 Pa of the vapour in 100 Pa of N2, and are forward ones alone, so less is lost where the products rejoin. Surfaces, chains and routes of several steps aren't counted, and can be far faster. Against 5 measured rates of silanes' and aluminium alkyls' eliminations at high pressure, the rates were off by a mean factor of 18.1 in ωB97M-V, 19.8 in PBE0-D3(BJ) and 86.0 in r²SCAN-D4. As free-energy barriers, in ωB97M-V, 8 differences between them of over 0.2 eV (0.68 on average) were 29% off, and 100% had the right sign. So ωB97M-V missed our pass mark (tenfold, with differences under 50% off and 85% right in sign). No transition metal's rate was checked, nor the slowing at low pressure. These rates aren't in the simulation.", "Mo((CH3)3CN)2(N(CH3)2)2": {"fastest_at_400_°C": "Mo((CH3)3CN)2(N(CH3)2)2 → Mo(CH3C(CH3)N)((CH3)3CN)(N(CH3)2)2 + CH3", "log10 of a ceiling on the calculated channels' forward rate per second at 200, 300 and 400 °C": {"ωB97M-V": [-6.4, -2.9, 0.1], "PBE0-D3(BJ)": [-5.2, -2.0, 0.5], "r²SCAN-D4": [-5.2, -1.6, 1.5], "ωB97M(2)": [-6.3, -3.0, -0.6]}}, "NH3": {"fastest_at_400_°C": "NH3 → NH2 + H", "log10 of a ceiling on the calculated channels' forward rate per second at 200, 300 and 400 °C": {"ωB97M-V": [-38.2, -29.6, -23.6], "PBE0-D3(BJ)": [-36.8, -28.6, -22.7], "r²SCAN-D4": [-36.3, -28.1, -22.3], "ωB97M(2)": [-38.4, -29.8, -23.8], "CCSD(T)": [-37.9, -29.4, -23.5]}}}}, "simulated_growth": {"about": "Simulated every 25 °C. Growth is the metal's atoms a nm² in the last cycle, and counts from 0.15. It's unlimited, as in chemical vapour deposition, if it's over 30 or if a dose of the precursor by itself still deposits over a quarter as much after 200 to 1,900 s of it, on the shared steps, which lack any traps or routes that this cycle's add. That deposit may then still be changing, by tenfold or more. What one reactant deposits otherwise is named at about that share, and etching is a net loss of the metal. Such rates assume an endless supply of gas. Self-limited growth needn't be saturated, since the cycle may clear the residues that stop a reactant by itself. A window is where growth is self-limited, the metal's share of the deposit is within 9 at.% of the film's, the precursor doesn't go on depositing with its residues, and no foreign solid is named. One is named only if it's favoured at the end of every dose (in unlimited growth, of the precursor's), among the elements and the incomplete set of compounds, nearly all binary, that were calculated. The face also has to hold over one atom a nm² of each of its foreign elements, even if only in whole ligands, so a solid may be favoured within a window too. Of several, the one that gains most for each of its atoms is named, though another may be more stable. Wherever growth passed those tests as self-limited, up to five cycles were also run with the precursor's dose 100 times as long, and likewise with that of any co-reactant with Al or Zn. The precursor's part of a deposit is its metal, and that co-reactant's is all the rest. Unless that part was then under 4.5 atoms a nm², or under 7.5 times the usual growth, whole runs followed with the dose 10 and 100 times as long, and one that swings gives its mean. A rise from one length to the next is steep if each usual dose's length adds over 0.15 atoms a nm², and over a quarter of the usual growth. Growth doesn't count as self-limited where that part passes 45 atoms a nm² (80 for the precursor on a metal, with a co-reactant of Si or B, or with one of Al or Zn where the precursor alone deposits under 0.15) with or after a steep rise, even if it then levels off. Where the hundredfold dose gave under 45, but over 13.5 and over 22.5 times the usual growth, a dose 1,000 times as long was run too, which counts only if its own rise is steep. All those runs start from the clean face, which a longer dose can poison sooner, so a rise can be missed. The amounts are given up to 400 °C, and not for the further runs. All four functionals put every checked deposition from a halide, a carbonyl or RuO4 too far uphill, by about half of its enthalpy's mean size, so a lack of growth, or etching, may be false even where they agree.", "doubt": "On a nitride the model has only some of the states through which a real cycle may run, and the metal has to lose its halogens and organic ligands before it joins the film. That can decide the outcome, so a lack of growth may be false. In rev-vdW-DF2 a deposit of another composition grows at 400 to 650 °C, which doesn't count as the film. At 400 °C the solids gain 1.0 N for each Mo. The precursor's carbon has no sink in the model's main runs, so any that stays shuts the face, and limits the growth by assumption. A lack of deposition by the precursor alone, or a window's upper end, is therefore no sign that it's stable. In the other limit, if its carbon can also become graphite with no barrier, which may be too easy, the precursor alone first goes on depositing at 425 °C in rev-vdW-DF2. Only bare C atoms and chains become graphite, so any other fragments can jam the face, and delay that by over 100 K. Near or below the simulated amounts of C* and N*, DFT's layers rebuild the face or react, so their saturation is unsure, and a real face may go on reacting.", "rev-vdW-DF2": {"outcomes": {"50 to 375 °C": "no growth of Mo2N, with solid C favoured", "400 to 475 °C": "self-limited growth, off the film's composition, with solid C favoured", "500 to 650 °C": "self-limited growth, off the film's composition"}, "°C": [100, 150, 200, 250, 300, 350, 400], "Mo in a cycle": [0, 0, 0, 0, 0, 0.014, 0.17], "N in a cycle": [0, 0, 0, 0, 0, 0.014, 0.17], "Mo from the precursor alone, with no sink for its carbon": [0, 0, 0, 0, 0.027, 0, 0], "Mo from the precursor alone, if its residues can form solids, and its carbon graphite, with no barrier": [0, 0, 0, 0, 0, 0.0085, 0.11], "still_changing_in_the_last_cycle": "50 °C", "C left in broken ligands by its first dose": [8.2, 8.1, 8.1, 8.1, 7.2, 5.0, 5.4], "at_375_°C_where_the_cycles_give_no_growth": {"left_on_each_nm2": {"N*": 11, "C*": 2.9, "Mo((CH3)3CN)N*": 0.96, "C2*": 0.17}, "most_limiting_step": "2 N* → N2*, in the dose and purge of NH3. Its barrier on the bare face is 2.63 eV. Made ten times faster both ways, it raises the growth a few cycles later from 0.059 to 0.25, the most of 33 tried that pile up no residue. Over the last 20 of 200 more cycles the mean growth is 0.2 with that haste, and 0.059 without."}}, "r²SCAN+rVV10": {"outcomes": {"50 to 425 °C": "no growth of Mo2N, with solid C favoured", "450 to 500 °C": "self-limited growth, off the film's composition, with solid C favoured", "525 to 650 °C": "self-limited growth, off the film's composition"}, "°C": [100, 150, 200, 250, 300, 350, 400], "Mo in a cycle": [0, 0, 0, 0, 0, 0, 0.046], "N in a cycle": [0, 0, 0, 0, 0, 0, 0.046], "Mo from the precursor alone, with no sink for its carbon": [0, 0, 0, 0, 0, 0.027, 0], "Mo from the precursor alone, if its residues can form solids, and its carbon graphite, with no barrier": [0, 0, 0, 0, 0, 0, 0.018], "still_changing_in_the_last_cycle": "75 °C", "C left in broken ligands by its first dose": [8.2, 8.3, 8.3, 8.3, 8.0, 6.3, 6.2], "at_400_°C_where_the_cycles_give_no_growth": {"left_on_each_nm2": {"N*": 11, "C*": 3.5, "CH2CC*": 0.85, "Mo((CH3)3CN)N*": 0.35}, "most_limiting_step": "2 N* → N2*, in the dose and purge of NH3. Its barrier on the bare face is 2.58 eV. Made ten times faster both ways, it raises the growth a few cycles later from 0.046 to 0.13, the most of 28 tried that pile up no residue. Over the last 20 of 200 more cycles the mean growth is 0.13 with that haste, and 0.045 without."}}, "optB88-vdW": {"outcomes": {"50 to 400 °C": "no growth of Mo2N, with solid C favoured", "425 to 475 °C": "self-limited growth, off the film's composition, with solid C favoured", "500 to 650 °C": "self-limited growth, off the film's composition"}, "°C": [100, 150, 200, 250, 300, 350, 400], "Mo in a cycle": [0, 0, 0, 0, 0, 0.013, 0.11], "N in a cycle": [0, 0, 0, 0, 0, 0.013, 0.11], "Mo from the precursor alone, with no sink for its carbon": [0, 0, 0, 0, 0.015, 0, 0], "Mo from the precursor alone, if its residues can form solids, and its carbon graphite, with no barrier": [0, 0, 0, 0, 0, 0.007, 0.084], "C left in broken ligands by its first dose": [8.1, 8.1, 8.1, 7.9, 6.3, 5.2, 5.5], "at_400_°C_where_the_cycles_give_no_growth": {"left_on_each_nm2": {"N*": 11, "C*": 4.2, "C2*": 0.79, "CN*": 0.16}, "most_limiting_step": "2 N* → N2*, in the dose and purge of NH3. Its barrier on the bare face is 2.56 eV. Made ten times faster both ways, it raises the growth a few cycles later from 0.11 to 0.29, the most of 34 tried that pile up no residue. Over the last 20 of 200 more cycles the mean growth is 0.22 with that haste, and 0.1 without."}}, "RPBE": {"outcomes": {"50 to 650 °C": "no growth of Mo2N"}, "°C": [100, 150, 200, 250, 300, 350, 400], "Mo in a cycle": [0, 0, 0, 0, 0, 0, 0], "N in a cycle": [0, 0, 0, 0, 0.017, 0.0092, 0], "Mo from the precursor alone, with no sink for its carbon": [0, 0, 0, 0, 0, 0, 0], "Mo from the precursor alone, if its residues can form solids, and its carbon graphite, with no barrier": [0, 0, 0, 0, 0, 0, 0], "still_changing_in_the_last_cycle": "350 °C", "C left in broken ligands by its first dose": [0.15, 0.044, 0.017, 0.0078, 0, 0, 0], "at_400_°C_where_the_cycles_give_no_growth": {"left_on_each_nm2": {"N*": 5.9, "C*": 0.062}, "most_limiting_step": "Mo((CH3)3CN)2(N(CH3)2)2* → Mo((CH3)3CN)2(N(CH3)2)* + N(CH3)2*, in the dose and purge of Mo((CH3)3CN)2(N(CH3)2)2. Its barrier on the bare face is 0.58 eV. Made ten times faster both ways, it raises the growth a few cycles later from 0.0002 to 0.0016, the most of 28 tried that pile up no residue. Over the last 20 of 200 more cycles the mean growth is 0.00089 with that haste, and 0.00017 without."}}, "rev-vdW-DF2, if every adsorbate crowds every other": {"50 °C": "no growth of Mo2N, with solid MoC favoured", "75 to 500 °C": "no growth of Mo2N, with solid C favoured", "525 to 550 °C": "no growth of Mo2N", "575 to 600 °C": "no growth of Mo2N, with solid C favoured", "625 to 650 °C": "self-limited growth, off the film's composition, with solid C favoured"}}, "one_simulated_cycle": {"about": "Cycle 100 of rev-vdW-DF2's simulation at 400 °C, on each nm². Only the largest amounts are given.", "doses": [{"dose": "Mo((CH3)3CN)2(N(CH3)2)2", "gases_given_off_less_taken_up": {"H2(g)": 0.82, "HCN(g)": 0.6, "CH3C(CH2)CH3(g)": 0.25, "Mo((CH3)3CN)2(N(CH3)2)2(g)": -0.17, "N2(g)": 0.041}, "left_after_its_purge": {"N*": 11, "C*": 4.3, "C2*": 0.38, "Mo((CH3)3CN)N*": 0.32}, "change_in_solids": {"MoN(s)": 0.083}}, {"dose": "NH3", "gases_given_off_less_taken_up": {"H2(g)": 0.59, "NH3(g)": -0.39, "CH3C(CH2)CH3(g)": 0.083, "N2(g)": 0.072, "HCN(g)": 0.064}, "left_after_its_purge": {"N*": 11, "C*": 4.0, "C2*": 0.37, "CN*": 0.27, "Mo((CH3)3CN)N*": 0.23}, "change_in_solids": {"MoN(s)": 0.083}}]}, "simulated_window_up_to_400_°C": {"rev-vdW-DF2": "none", "r²SCAN+rVV10": "none", "optB88-vdW": "none", "RPBE": "none", "agreement": "No functional has one.", "rev-vdW-DF2, if every adsorbate crowds every other": "none", "rev-vdW-DF2, if the steps whose tops weren't found have no barrier": "none", "self-limited growth, without the window's other conditions": {"rev-vdW-DF2": "400 °C", "r²SCAN+rVV10": "none", "optB88-vdW": "none", "RPBE": "none"}}}